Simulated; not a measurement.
{"formula": "BaCaTe4", "space_group": "P4/nbm", "property": "lattice thermal conductivity", "of": {"temperature_K": 600}, "method": {"name": "the phonons' Boltzmann equation with three-phonon, four-phonon and isotope scattering, and wave-like tunnelling between branches, on forces from r²SCAN+rVV10", "program": "The DFT code, phono3py 4.13 and FourPhonon 1.3, with our own scripts for the force constants", "known_error": "In our tests near 300 K, some in PBEsol, crystals that were too anharmonic for this method or had imaginary modes came out at 0.3 to 4 times the measured value."}, "notes": ["Ba and Ca are ordered here on sites with like surroundings, over which a real sample may mix them at random. The conductivity is the ordered model's. Scattering by disorder is left out, so the disordered alloy's may be several times lower, above all where it mixes unlike masses.", "Wavevectors q are in the reciprocal axes of the conventional cell.", "The values leave out spin–orbit coupling."], "caution": "Some of these results are doubtful; see the notes after them.", "values": {"conductivity_W_per_m_K": null}, "structure": {"origin_choice": 2, "cell": {"a": 7.005, "c": 8.461}, "sites": [["Ba", "2a", 0.25, 0.25, 0], ["Ca", "2b", 0.25, 0.25, 0.5], ["Te", "8m", 0.1091, 0.8909, 0.2734]], "relaxed_in": "r²SCAN+rVV10", "starting_structure": "a calculated one from the Alexandria database"}, "ground_state": {"method": "r²SCAN+rVV10", "program": "dft", "energy_above_hull_meV_per_atom": 34, "magnetic_order": "none"}, "notes_on_the_results": {"notes": ["The conductivity isn't settled, since in displacements as large as thermal motion's at 600 K the cubic forces are 32.1% of the harmonic ones, and we trust force constants of the lattice at rest only up to 30%. Its phonons' widths are on average 5.8% of their frequencies. The fitted force constants give no imaginary phonon.", "The solution itself came to 0.75 W/(m K), as a mean over directions. That and the figures below may be far off, and count as no values. In our tests, crystals that were too anharmonic mostly came out at 0.4 to 0.9 times their measured conductivities, but CuI at 4 times. The force constants were fitted to the forces in 76 randomly displaced supercells, with Born charges found by perturbation theory with r²SCAN.", "By direction, the solution came to 0.81 W/(m K) in the plane of a and b, and 0.63 along c.", "The heat capacity is 1.19 MJ/(m³ K). In displacements as large as classical thermal motion's, the cubic forces are 32% of the harmonic ones. The strongest bonds set that figure, which says little of a loosely held atom. Over all the modes, most of which carry little heat, the phonons' widths are on average 5.8% of their frequencies. Four-phonon collisions make 13% of the scattering of those that carry the heat.", "Half of the heat is carried by phonons below 33 cm⁻¹, and nine tenths below 76, in a spectrum that reaches 202 and whose widest gap runs from 131 to 143. Half is carried by free paths of over 10 nm, in modes that hold 1.1% of the heat capacity. Half is carried by phonons that are faster than 1.9 km/s, and half by those that live longer than 4.5 ps. These medians follow whichever modes still carry the heat, so more scattering can raise them.", "By frequency, 24% of the heat is carried below 20 cm⁻¹, and from there, in steps of 10 cm⁻¹, the shares are 18, 19, 13, 9, 3, 6 and 3%, with 4% above 90. By branch, counted from the lowest at each wavevector, the first 6 carry 21, 20, 25, 6, 3 and 3%, and the other 30 together 23%.", "These are the 8 modes with the largest shares of the heat on this mesh of 729 wavevectors, each with its number of equivalent wavevectors, its frequency, speed and lifetime, and their joint share: branch 3 at q = (1/9, 0, 0), ×4, 18 cm⁻¹, 3.3 km/s, 29 ps, 5.6%; branch 3 at q = (0, 0, 1/9), ×2, 14 cm⁻¹, 3.3 km/s, 64 ps, 4.6%; branch 1 at q = (1/9, 0, 1/9), ×8, 13 cm⁻¹, 1.9 km/s, 39 ps, 3.9%; branch 3 at q = (1/9, 0, 1/9), ×8, 23 cm⁻¹, 3.2 km/s, 9.1 ps, 2.7%; branch 2 at q = (1/9, 0, 0), ×4, 14 cm⁻¹, 2.7 km/s, 20 ps, 2.5%; branch 3 at q = (1/9, 1/9, 0), ×4, 30 cm⁻¹, 3.8 km/s, 12 ps, 2.5%; branch 3 at q = (1/9, 1/9, 1/9), ×8, 32 cm⁻¹, 3.6 km/s, 7.3 ps, 2.4%; branch 2 at q = (1/9, 0, 1/9), ×8, 17 cm⁻¹, 2.5 km/s, 11 ps, 2.0%. The modes nearest Γ also stand for the longer waves that the mesh misses, so their shares, and those of the lowest frequencies, depend on the mesh.", "It would be 14% higher without four-phonon scattering, the same with one isotope of each element, and the same by relaxation times. Tunnelling between modes gives 19% of it, or 0.14 W/(m K), which is left out of the shares of the heat above. Our own correction for the longest sound waves, which phono3py's mesh samples poorly, gives 10% of the conductivity. In grains of 100 nm, whose walls scatter every phonon, it is 0.64 W/(m K), or 85% as much. That includes 0.14 W/(m K) of tunnelling, which was calculated again with the walls' scattering added to the modes' widths. Of the heat in those grains, tunnelling aside, half is carried below 37 cm⁻¹ and nine tenths below 79, and the lowest three branches carry 59%. With tunnelling, the conductivity within such a grain is 0.70 W/(m K) along a, 0.70 along b and 0.51 along c. Tunnelling isn't calculated again for the mean values without four-phonon scattering and with one isotope of each element, but is held at 0.14 W/(m K).", "By the fitted force constants, the lowest optical mode at Γ is 34 cm⁻¹, moving the atoms mostly perpendicular to c, with 83% of its kinetic energy on Te and 15% on Ba; and the lowest mode of the waves that double the cell, at Z, is 37 cm⁻¹, moving the atoms mostly perpendicular to c, with 92% of its kinetic energy on Te. Under 40 cm⁻¹ the fit can be off by tens of cm⁻¹, and can hide a weak instability. A mode can be low because its atoms are heavy, so these shares needn't show which atom is held most loosely.", "At 600 K its phonons are strongly damped. Heat then also shifts their frequencies, which is left out, and can change the value by a third or more.", "A separate calculation of its harmonic spectrum, by frozen waves, found no imaginary mode at its own wavevectors.", "The remaining notes are on the crystal's structure and ground state.", "In r²SCAN+rVV10, a gap as narrow as this crystal's is often half the real one, or less."]}, "run_times": {"this_property": ["Drawing of randomly displaced supercells: 1 s on 4 vCPUs (Intel Xeon).", "r²SCAN+rVV10 single point, 80 runs: from 8 s (36 atoms, 4 k-points) to 46 s (60 atoms, 12 k-points) on 16 vCPUs (AMD EPYC), summing to 23 min.", "r²SCAN DFPT permittivity and Born charges with their ground state (12 atoms, 64 k-points, further k-points of its own for the field's response): 39 s on 16 vCPUs (AMD EPYC).", "phono3py and FourPhonon, phonon Boltzmann transport with three-phonon scattering and randomly sampled four-phonon processes, after a fit of force constants to given forces (12 atoms, 729 three-phonon q-points): 2.4 min on 16 vCPUs (AMD EPYC).", "Together these used 6.8 vCPU-hours."]}}